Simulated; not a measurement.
{"material": "amorphous SiO₂/largely crystalline HfO₂ with an oxide layer of 75% Al and 25% W", "family": "dipole layers between amorphous silica and largely crystalline hafnia", "design": {"dopant": "W", "codopant": "Al", "share": 75}, "added_cations_1e14_per_cm2": {"Al": 5.44, "W": 1.81}, "method": "Learned potentials made this structure. NEP89 quenched the two films, and PET-MAD relaxed them, and then, with every mass set to 25 u, melted the middle of the stack at 5000 K, held it at 3200 K for 4.5 ps, cooled it to 1400 K in 9 ps and then to 100 K, and relaxed it. r²SCAN at 500 eV (PAW, Γ point, dipole correction) then relaxed it for up to 12 steps, towards 0.12 eV/Å. Atoms tagged 0 stayed where the potentials put them, and those tagged 2 moved as one body. The undoped stacks' and crystalline oxides' values were calculated beforehand in the DFT code, with the same PAW files. A threshold shift is the vacuum step of a blank, which is the same stack with a layer of HfO₂, less this stack's.", "check_against_measurements": "This method missed its check: for six elements, differences between mean shifts were 0.32 V off, where 0.25 was allowed and predicting no change gives 0.44. That supports a large change's direction, and not its size. The other quantities are unchecked. Measured with Al alone, in other stacks: +40 mV for each 10¹⁴/cm² (Suarez-Segovia et al., IEEE Electron Device Letters), and +0.12 V for 0.56 nm of its oxide (Zheng et al., IEEE Transactions on Electron Devices, 2022). No measured shift was compared for W.", "limits": "There is no silicon channel, gate metal or fixed charge, and the layer was put at the interface by hand. The potentials have no explicit long-range electrostatics. PET-MAD's energies favour large dipoles more than r²SCAN's do, so it probably exaggerates differences between layers. The slab's free faces can set its gap. The melt's height is fixed by an assumed volume for each oxide, which the added thickness mostly repeats.", "note": "This is one small glass. Its step scatters from glass to glass by 0.6 to 1.2 V, depending on the layer, so only the mean of many is a prediction. A state's shares are as the DFT code divides it among the atoms, and another division would give other shares.", "zero_of_the_shifts": "The blank only adds HfO₂ to HfO₂, which should shift nothing, yet its vacuum step lies 0.26 ± 0.05 V from that of the stack with no layer, for an unknown cause. So the zero of these shifts is unsure by about that much, and those from the blank were mostly more negative than the measured ones.", "threshold_shift_of_all_cells_V": {"mean": 0.065, "standard_error": 0.077, "cells": 125, "mean_from_the_stack_with_no_layer": 0.329}, "r2SCAN": {"vacuum_step_hafnia_less_silica_eV": -1.806, "slab_gap_eV": 3.217, "highest_filled_state_shares": {"Si": 0.02, "O": 0.95, "Hf": 0.0, "W": 0.0, "Al": 0.02}, "lowest_empty_state_shares": {"Si": 0.0, "O": 0.39, "Hf": 0.05, "W": 0.56, "Al": 0.01}, "threshold_shift_V": 0.388, "largest_force_left_eV_per_angstrom": 0.084, "dopants": {"Al": {"effective_coordination_number": 4.12, "oxygen_bond_angstrom": 1.806, "share_of_its_oxygens_on_Si": 0.29, "share_of_its_oxygens_on_Hf": 0.62}, "W": {"effective_coordination_number": 4.53, "oxygen_bond_angstrom": 1.832, "share_of_its_oxygens_on_Si": 0.2, "share_of_its_oxygens_on_Hf": 0.5}}, "Si_O_Si_bridges": 42, "oxygens_on_one_Si": 13, "O_O_bonds": 0}, "structure_from_the_learned_potentials": {"cell_angstrom": [10.5, 10.5, 29.0], "elements": "Si O O Si Si Si Si O O Si Si O Si O O O O O O Si O O Si O O O O Si O Si O Si O O O O O O Si O O O Si O Si O Si Si O Si O Si Si O O Si O O O O O O O Si O Si O O O O O O O O O Hf Hf Hf O O O Hf O Hf O Hf O Hf Hf Hf O O O Hf O O Hf Hf O O Hf Hf O O O Hf O O Hf O O Hf O O O O O Hf Hf O O Hf O O Hf O O Hf Hf O O O O O O O O O O O Hf O O O W W O O Al O O O O O Al O O O Al Al Al O O Al O O O", "tags": "00011000001101010111011001100101111101110100111110001101111001001010101012121222221222212211211211212121112211121121212211221222211121121121112211111111111111111111111", "positions_angstrom": [[0.76, 0.581, 5.851], [4.452, 4.374, 8.017], [8.65, 3.185, 6.74], [4.009, 2.078, 10.908], [9.394, 4.322, 10.524], [4.683, 7.5, 6.55], [5.706, 1.906, 5.943], [0.191, 9.733, 6.558], [2.17, 0.05, 5.198], [8.631, 1.666, 6.151], [7.232, 6.332, 10.718], [3.832, 7.96, 10.524], [9.533, 9.768, 7.7], [9.413, 4.053, 15.863], [4.379, 6.017, 5.937], [8.63, 2.97, 11.102], [1.183, 1.844, 6.776], [1.6, 9.892, 11.044], [8.685, 5.69, 10.938], [8.379, 8.935, 11.594], [5.341, 3.475, 5.679], [5.667, 10.234, 9.403], [7.398, 0.339, 16.315], [3.704, 10.429, 7.453], [3.813, 7.754, 7.906], [5.256, 9.55, 11.983], [0.212, 4.056, 11.47], [9.352, 4.511, 7.344], [2.787, 3.875, 6.04], [1.565, 0.646, 12.063], [4.206, 8.718, 5.56], [8.567, 3.134, 16.856], [10.313, 10.026, 9.071], [1.864, 7.376, 17.848], [8.754, 9.793, 15.986], [7.32, 7.731, 11.536], [7.197, 1.58, 5.4], [6.113, 5.332, 11.28], [3.278, 4.282, 9.16], [2.287, 5.229, 16.637], [8.646, 0.603, 7.393], [3.836, 3.684, 10.604], [1.56, 3.396, 6.987], [2.054, 3.38, 8.533], [3.0, 7.391, 9.276], [1.384, 0.335, 13.654], [9.952, 2.677, 12.06], [4.173, 8.327, 12.075], [1.473, 7.982, 9.326], [7.62, 7.162, 7.699], [9.89, 1.242, 5.158], [4.726, 0.668, 8.483], [6.033, 0.033, 10.973], [4.407, 4.34, 13.799], [8.622, 8.436, 7.696], [0.577, 9.08, 10.116], [7.052, 6.744, 9.156], [3.706, 1.428, 9.465], [5.509, 1.562, 11.314], [9.582, 4.357, 8.94], [0.354, 4.46, 6.708], [9.813, 8.494, 10.98], [4.675, 0.869, 5.224], [4.265, 4.461, 6.392], [8.698, 9.263, 13.162], [3.661, 10.243, 5.828], [2.808, 5.792, 9.457], [8.454, 5.859, 7.115], [9.743, 2.543, 13.617], [5.608, 1.663, 7.56], [7.64, 10.284, 11.075], [6.298, 7.531, 6.812], [2.364, 5.464, 19.787], [6.569, 1.586, 23.84], [7.237, 10.295, 17.951], [5.131, 1.584, 22.314], [5.924, 1.785, 18.512], [10.387, 5.08, 22.31], [6.243, 10.333, 22.027], [9.014, 5.078, 23.778], [3.718, 6.84, 21.835], [10.381, 1.584, 22.311], [0.263, 1.405, 11.506], [5.129, 8.586, 22.32], [3.716, 10.338, 21.832], [7.716, 10.333, 23.412], [8.976, 3.324, 21.827], [8.673, 6.828, 19.62], [7.719, 6.832, 23.412], [7.72, 3.329, 23.41], [6.023, 1.454, 16.536], [2.343, 8.538, 20.054], [3.758, 8.59, 23.792], [0.956, 5.374, 18.336], [6.968, 6.869, 18.161], [8.969, 6.834, 21.828], [3.383, 10.373, 19.779], [8.714, 10.337, 19.679], [1.317, 8.585, 23.839], [7.55, 1.678, 19.712], [2.466, 6.834, 23.417], [8.687, 3.412, 19.826], [6.252, 3.332, 22.019], [10.128, 4.986, 20.105], [4.686, 7.02, 12.836], [3.269, 3.449, 19.757], [1.003, 3.332, 22.019], [6.575, 5.08, 23.84], [0.8, 1.488, 18.408], [4.801, 1.613, 20.199], [2.931, 8.857, 12.905], [2.468, 3.332, 23.413], [4.691, 0.056, 18.175], [10.163, 8.482, 20.121], [0.996, 6.834, 22.026], [4.616, 8.432, 16.801], [0.994, 10.335, 22.026], [5.843, 5.189, 18.495], [2.464, 10.335, 23.416], [9.01, 8.584, 23.783], [2.858, 7.454, 15.206], [5.959, 8.566, 18.536], [3.759, 1.585, 23.788], [3.725, 3.331, 21.831], [3.466, 3.881, 15.439], [6.244, 6.835, 22.029], [1.323, 5.082, 23.839], [10.38, 8.585, 22.312], [5.136, 5.082, 22.315], [1.65, 3.424, 18.425], [8.376, 1.673, 16.188], [7.512, 5.064, 19.83], [8.966, 10.335, 21.825], [4.613, 3.377, 18.188], [2.309, 1.61, 19.919], [6.57, 8.583, 23.842], [0.707, 1.664, 16.244], [0.449, 8.302, 14.703], [1.317, 1.588, 23.841], [10.09, 1.579, 20.176], [4.603, 10.491, 16.114], [2.71, 10.075, 15.543], [3.763, 5.083, 23.784], [9.01, 1.579, 23.785], [3.422, 6.891, 16.772], [9.172, 8.559, 14.766], [2.919, 1.549, 11.968], [1.763, 3.233, 14.622], [2.075, 8.94, 14.367], [4.895, 4.88, 20.224], [9.868, 6.586, 18.096], [8.359, 7.094, 15.04], [4.709, 5.55, 16.474], [10.098, 10.198, 18.311], [0.963, 8.847, 18.843], [1.982, 10.262, 18.288], [7.227, 3.605, 17.714], [9.632, 2.957, 18.106], [2.021, 1.226, 15.121], [3.255, 7.009, 20.078], [4.995, 5.384, 12.578], [6.379, 9.963, 15.334], [7.604, 8.626, 19.838], [0.059, 2.975, 15.069], [4.379, 6.828, 18.655], [4.91, 8.793, 20.196], [3.65, 1.861, 15.628]]}, "structure_after_r2SCAN": {"cell_angstrom": [10.5, 10.5, 29.0], "elements": "Si O O Si Si Si Si O O Si Si O Si O O O O O O Si O O Si O O O O Si O Si O Si O O O O O O Si O O O Si O Si O Si Si O Si O Si Si O O Si O O O O O O O Si O Si O O O O O O O O O Hf Hf Hf O O O Hf O Hf O Hf O Hf Hf Hf O O O Hf O O Hf Hf O O Hf Hf O O O Hf O O Hf O O Hf O O O O O Hf Hf O O Hf O O Hf O O Hf Hf O O O O O O O O O O O Hf O O O W W O O Al O O O O O Al O O O Al Al Al O O Al O O O", "tags": "00011000001101010111011001100101111101110100111110001101111001001010101012121222221222212211211211212121112211121121212211221222211121121121112211111111111111111111111", "positions_angstrom": [[0.76, 0.581, 5.851], [4.452, 4.374, 8.017], [8.65, 3.185, 6.74], [4.106, 2.173, 10.873], [9.584, 4.518, 10.527], [4.683, 7.5, 6.55], [5.706, 1.906, 5.943], [0.191, 9.733, 6.558], [2.17, 0.05, 5.198], [8.631, 1.666, 6.151], [7.448, 6.487, 10.749], [3.973, 7.884, 10.542], [9.533, 9.768, 7.7], [9.942, 4.335, 16.191], [4.379, 6.017, 5.937], [8.822, 3.312, 11.364], [1.183, 1.844, 6.776], [1.684, 10.18, 11.038], [8.969, 5.963, 10.841], [8.511, 9.127, 11.692], [5.341, 3.475, 5.679], [5.727, 10.273, 9.394], [7.771, 0.633, 16.429], [3.704, 10.429, 7.453], [3.813, 7.754, 7.906], [5.298, 9.654, 11.948], [0.484, 4.274, 11.357], [9.352, 4.511, 7.344], [2.787, 3.875, 6.04], [1.7, 0.856, 12.147], [4.206, 8.718, 5.56], [8.963, 3.343, 16.988], [10.328, 10.05, 9.064], [2.299, 7.653, 17.943], [9.134, 10.081, 16.106], [7.498, 7.89, 11.561], [7.197, 1.58, 5.4], [6.449, 5.451, 11.462], [3.264, 4.322, 9.14], [2.703, 5.466, 16.787], [8.646, 0.603, 7.393], [3.91, 3.753, 10.538], [1.56, 3.396, 6.987], [2.054, 3.38, 8.533], [3.051, 7.416, 9.308], [1.668, 0.524, 13.754], [10.22, 3.044, 12.204], [4.278, 8.38, 12.065], [1.587, 8.129, 9.452], [7.62, 7.162, 7.699], [9.89, 1.242, 5.158], [4.726, 0.668, 8.483], [6.108, 0.124, 10.949], [4.878, 4.528, 14.034], [8.622, 8.436, 7.696], [0.684, 9.262, 10.176], [7.096, 6.795, 9.191], [3.733, 1.421, 9.496], [5.61, 1.664, 11.258], [9.582, 4.357, 8.94], [0.354, 4.46, 6.708], [9.974, 8.735, 11.14], [4.675, 0.869, 5.224], [4.265, 4.461, 6.392], [8.803, 9.425, 13.282], [3.661, 10.243, 5.828], [2.752, 5.826, 9.401], [8.454, 5.859, 7.115], [10.176, 3.129, 13.778], [5.608, 1.663, 7.56], [7.717, 10.427, 11.135], [6.298, 7.531, 6.812], [2.775, 5.75, 19.904], [6.921, 1.832, 23.986], [7.666, 10.614, 18.085], [5.483, 1.831, 22.46], [6.315, 2.02, 18.68], [10.739, 5.326, 22.456], [6.596, 10.58, 22.173], [9.366, 5.325, 23.924], [4.07, 7.086, 21.981], [10.733, 1.83, 22.457], [0.357, 1.64, 11.752], [5.481, 8.832, 22.466], [4.068, 10.584, 21.978], [8.069, 10.579, 23.558], [9.328, 3.57, 21.973], [9.044, 7.093, 19.768], [8.071, 7.078, 23.558], [8.072, 3.575, 23.556], [6.386, 1.71, 16.696], [2.692, 8.782, 20.181], [4.11, 8.836, 23.938], [1.383, 5.669, 18.457], [7.375, 7.129, 18.32], [9.322, 7.08, 21.974], [3.745, 10.614, 19.911], [9.108, 10.613, 19.828], [1.669, 8.831, 23.985], [7.897, 1.932, 19.932], [2.819, 7.08, 23.563], [9.086, 3.649, 19.962], [6.604, 3.579, 22.165], [10.501, 5.212, 20.21], [4.923, 7.186, 12.915], [3.64, 3.709, 19.889], [1.355, 3.578, 22.165], [6.927, 5.327, 23.986], [1.198, 1.721, 18.517], [5.153, 1.874, 20.337], [2.97, 8.846, 12.84], [2.82, 3.578, 23.559], [5.112, 0.261, 18.351], [10.515, 8.768, 20.294], [1.348, 7.08, 22.172], [5.0, 8.682, 16.919], [1.346, 10.581, 22.172], [6.231, 5.442, 18.634], [2.816, 10.582, 23.562], [9.362, 8.83, 23.928], [3.198, 7.712, 15.304], [6.345, 8.812, 18.701], [4.112, 1.831, 23.934], [4.077, 3.577, 21.977], [3.926, 4.094, 15.67], [6.596, 7.081, 22.174], [1.675, 5.328, 23.985], [10.733, 8.831, 22.458], [5.488, 5.328, 22.461], [1.973, 3.696, 18.582], [8.703, 1.985, 16.151], [7.897, 5.303, 19.957], [9.318, 10.581, 21.971], [4.974, 3.632, 18.301], [2.688, 1.857, 20.017], [6.922, 8.83, 23.988], [1.121, 1.908, 16.355], [0.721, 8.577, 14.774], [1.669, 1.834, 23.987], [10.483, 1.808, 20.34], [4.981, 10.73, 16.259], [3.161, 10.311, 15.492], [4.115, 5.329, 23.93], [9.362, 1.825, 23.931], [3.817, 7.177, 16.854], [9.448, 8.821, 14.874], [3.057, 1.742, 12.015], [2.239, 3.462, 14.775], [2.362, 9.182, 14.392], [5.279, 5.114, 20.36], [10.326, 6.96, 18.304], [8.708, 7.342, 15.268], [5.119, 5.833, 16.591], [10.505, 10.423, 18.464], [1.315, 9.09, 18.968], [2.391, 10.487, 18.385], [7.638, 3.841, 17.854], [9.922, 2.932, 18.256], [2.423, 1.475, 15.194], [3.683, 7.301, 20.206], [5.388, 5.579, 12.79], [6.76, 10.223, 15.472], [7.962, 8.908, 19.984], [0.535, 3.314, 15.25], [4.804, 7.079, 18.782], [5.244, 8.976, 20.349], [4.016, 2.079, 15.869]]}, "run_times": ["melt and quench of 2 cells with the learned potential PET-MAD, 64 runs (167 atoms): 2,477 to 5,431 s each on 4 vCPUs (AMD EPYC, Intel Xeon).", "r²SCAN relaxation, 128 runs (167 atoms): 90 to 1,024 s each on 16 vCPUs (AMD EPYC, Intel Xeon).", "HSE06 single point, 4 runs (167 atoms): 403 to 511 s each on 16 vCPUs (AMD EPYC)."]}